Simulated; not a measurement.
{"material": "amorphous SiO₂/largely crystalline HfO₂ with an oxide layer of 75% Y and 25% Rb", "family": "dipole layers between amorphous silica and largely crystalline hafnia", "design": {"dopant": "Y", "codopant": "Rb", "share": 25}, "added_cations_1e14_per_cm2": {"Rb": 1.81, "Y": 5.44}, "method": "Learned potentials made this structure. NEP89 quenched the two films, and PET-MAD relaxed them, and then, with every mass set to 25 u, melted the middle of the stack at 5000 K, held it at 3200 K for 4.5 ps, cooled it to 1400 K in 9 ps and then to 100 K, and relaxed it. r²SCAN at 500 eV (PAW, Γ point, dipole correction) then relaxed it for up to 12 steps, towards 0.12 eV/Å. Atoms tagged 0 stayed where the potentials put them, and those tagged 2 moved as one body. The undoped stacks' and crystalline oxides' values were calculated beforehand in the DFT code, with the same PAW files. A threshold shift is the vacuum step of a blank, which is the same stack with a layer of HfO₂, less this stack's.", "check_against_measurements": "This method missed its check: for six elements, differences between mean shifts were 0.32 V off, where 0.25 was allowed and predicting no change gives 0.44. That supports a large change's direction, and not its size. The other quantities are unchecked. No measured shift was compared for Rb. Measured with Y alone, in other stacks: −0.14 V for 0.1 nm of its oxide, and −0.22 V for 0.7 nm (Zheng et al., IEEE Transactions on Electron Devices, 2022).", "limits": "There is no silicon channel, gate metal or fixed charge, and the layer was put at the interface by hand. The potentials have no explicit long-range electrostatics. PET-MAD's energies favour large dipoles more than r²SCAN's do, so it probably exaggerates differences between layers. The slab's free faces can set its gap. The melt's height is fixed by an assumed volume for each oxide, which the added thickness mostly repeats.", "note": "This is one small glass. Its step scatters from glass to glass by 0.6 to 1.2 V, depending on the layer, so only the mean of many is a prediction. A state's shares are as the DFT code divides it among the atoms, and another division would give other shares.", "zero_of_the_shifts": "The blank only adds HfO₂ to HfO₂, which should shift nothing, yet its vacuum step lies 0.26 ± 0.05 V from that of the stack with no layer, for an unknown cause. So the zero of these shifts is unsure by about that much, and those from the blank were mostly more negative than the measured ones.", "threshold_shift_of_all_cells_V": {"mean": -1.014, "standard_error": 0.09, "cells": 125, "mean_from_the_stack_with_no_layer": -0.749}, "r2SCAN": {"vacuum_step_hafnia_less_silica_eV": -0.616, "slab_gap_eV": 3.767, "highest_filled_state_shares": {"O": 0.94, "Si": 0.0, "Hf": 0.02, "Y": 0.04, "Rb": 0.0}, "lowest_empty_state_shares": {"O": 0.58, "Si": 0.05, "Hf": 0.12, "Y": 0.17, "Rb": 0.08}, "threshold_shift_V": -0.735, "largest_force_left_eV_per_angstrom": 0.075, "dopants": {"Rb": {"effective_coordination_number": 5.5, "oxygen_bond_angstrom": 2.991, "share_of_its_oxygens_on_Si": 0.25, "share_of_its_oxygens_on_Hf": 0.75}, "Y": {"effective_coordination_number": 4.62, "oxygen_bond_angstrom": 2.203, "share_of_its_oxygens_on_Si": 0.35, "share_of_its_oxygens_on_Hf": 0.61}}, "Si_O_Si_bridges": 45, "oxygens_on_one_Si": 6, "O_O_bonds": 0}, "structure_from_the_learned_potentials": {"cell_angstrom": [10.5, 10.5, 29.0], "elements": "O O O O Si O O Si O Si O Si O O O O O Si Si O O Si Si Si O Si O O O Si O O O Si Si O O O Si O Si O O Si O Si O O Si O O O O O Si O O O O O O Si O Si Si O O O Si O O Si O O Hf O O O O O Hf O Hf Hf O O O Hf Hf O Hf Hf O O Hf Hf O O O O O O O O O Hf O O Hf Hf O O O O O O O Hf O O O Hf Hf Hf O Hf Hf O O O Hf O O O Hf O O O Hf O Hf O Hf O Y O O O Y O O O O O Y Y O Y Y O Rb Rb", "tags": "111010101100111010101010011111110101000001110000000000011001110011110001112212122212112122222111111122121221212212112121112111222212211221112122111111111111111111", "positions_angstrom": [[3.017, 6.339, 11.53], [7.676, 8.29, 9.711], [9.694, 2.368, 12.089], [5.884, 2.443, 5.584], [0.452, 1.422, 11.519], [0.564, 1.267, 5.499], [4.946, 0.472, 12.83], [8.22, 1.629, 8.384], [8.598, 5.939, 9.468], [2.381, 5.516, 10.301], [4.979, 0.571, 7.349], [3.121, 4.092, 7.767], [7.346, 6.64, 11.745], [0.467, 8.687, 10.163], [1.475, 8.086, 12.646], [8.508, 2.124, 5.344], [9.861, 5.605, 11.713], [9.2, 8.319, 5.961], [1.508, 8.007, 9.106], [8.0, 7.351, 5.355], [7.153, 1.471, 12.067], [5.835, 0.018, 8.602], [6.643, 7.868, 10.886], [1.862, 1.843, 8.861], [3.276, 1.653, 5.715], [4.43, 7.914, 9.064], [8.45, 1.968, 9.902], [3.387, 4.908, 9.168], [3.857, 7.816, 13.718], [2.681, 7.014, 13.004], [7.775, 4.06, 11.312], [1.362, 6.412, 9.419], [7.012, 6.582, 7.632], [8.452, 5.539, 11.036], [3.934, 6.487, 6.254], [3.009, 8.487, 9.581], [9.583, 1.3, 7.581], [5.411, 6.386, 5.559], [4.66, 1.943, 6.534], [0.157, 7.94, 5.312], [6.974, 6.236, 6.031], [0.371, 10.435, 12.07], [3.069, 2.049, 9.927], [8.192, 2.512, 11.377], [1.915, 0.639, 7.769], [9.534, 1.0, 5.977], [1.792, 3.168, 7.899], [2.84, 7.321, 5.394], [8.152, 7.243, 8.592], [7.395, 0.229, 8.196], [2.162, 9.77, 5.508], [4.149, 7.168, 7.695], [7.429, 4.682, 5.712], [3.195, 5.057, 6.479], [1.643, 8.293, 5.891], [5.6, 0.619, 10.103], [5.269, 7.233, 10.286], [9.048, 9.944, 5.71], [7.467, 2.858, 7.626], [2.126, 5.736, 13.937], [4.095, 3.313, 12.052], [6.022, 0.326, 11.653], [4.41, 3.12, 7.623], [1.981, 0.748, 6.124], [2.805, 2.901, 11.302], [0.62, 1.57, 9.911], [5.476, 9.001, 8.579], [6.434, 9.223, 11.746], [7.337, 3.072, 6.018], [9.196, 7.953, 7.564], [1.437, 8.235, 7.488], [0.261, 8.799, 11.813], [6.99, 8.983, 14.652], [0.802, 5.771, 19.649], [2.348, 0.46, 23.26], [0.596, 6.859, 23.684], [9.4, 8.58, 17.917], [2.352, 9.707, 21.676], [7.566, 0.461, 19.418], [5.849, 9.714, 21.673], [9.348, 0.461, 23.258], [5.849, 7.187, 21.873], [9.384, 10.028, 19.44], [5.848, 0.464, 23.257], [2.239, 8.428, 18.025], [0.75, 0.565, 19.833], [5.848, 1.937, 21.867], [9.485, 4.946, 16.267], [7.6, 8.301, 22.156], [7.599, 4.418, 23.629], [5.848, 5.713, 23.261], [0.6, 3.046, 22.158], [4.1, 4.418, 23.633], [4.693, 0.839, 15.771], [7.605, 7.466, 17.959], [0.485, 7.314, 18.377], [4.328, 0.499, 18.898], [3.95, 5.683, 19.509], [2.3, 3.497, 17.84], [0.947, 6.067, 16.839], [0.599, 4.416, 23.63], [9.349, 7.182, 21.864], [0.565, 8.562, 20.018], [7.602, 6.861, 23.683], [7.599, 8.404, 19.957], [7.6, 3.051, 22.156], [2.349, 7.179, 21.87], [0.624, 3.214, 20.074], [4.098, 8.299, 22.16], [9.478, 4.5, 19.558], [7.599, 9.668, 23.631], [0.597, 9.666, 23.627], [7.607, 3.705, 19.939], [2.349, 1.929, 21.869], [5.377, 3.28, 17.759], [4.099, 8.649, 20.023], [4.097, 6.859, 23.688], [5.681, 4.324, 19.481], [9.35, 1.932, 21.869], [6.262, 5.978, 18.412], [4.032, 3.198, 20.09], [0.66, 1.969, 18.349], [4.098, 3.05, 22.158], [2.408, 4.476, 19.627], [9.124, 6.039, 18.308], [2.46, 9.924, 19.407], [2.348, 5.71, 23.262], [5.848, 4.465, 21.675], [4.098, 1.609, 23.684], [4.1, 9.668, 23.633], [3.891, 1.928, 17.247], [7.598, 1.611, 23.682], [9.346, 9.71, 21.673], [5.958, 8.722, 17.835], [5.931, 9.882, 19.556], [9.35, 4.459, 21.672], [0.599, 1.608, 23.688], [9.769, 0.718, 17.794], [2.324, 4.834, 15.914], [2.17, 0.813, 17.624], [9.348, 5.712, 23.256], [9.953, 3.562, 17.891], [0.6, 8.296, 22.155], [2.351, 4.458, 21.677], [8.152, 7.36, 13.906], [3.415, 3.144, 15.557], [1.744, 2.077, 12.288], [7.943, 3.849, 16.261], [5.042, 9.473, 14.504], [9.502, 5.71, 14.394], [5.999, 4.1, 14.252], [9.396, 8.417, 12.507], [0.552, 3.83, 15.331], [7.697, 6.637, 16.12], [0.346, 4.5, 13.229], [4.768, 2.541, 13.923], [1.752, 4.171, 11.0], [6.087, 4.896, 16.142], [4.219, 7.292, 18.141], [3.934, 5.926, 16.452], [0.699, 0.052, 15.19], [7.499, 1.236, 16.577]]}, "structure_after_r2SCAN": {"cell_angstrom": [10.5, 10.5, 29.0], "elements": "O O O O Si O O Si O Si O Si O O O O O Si Si O O Si Si Si O Si O O O Si O O O Si Si O O O Si O Si O O Si O Si O O Si O O O O O Si O O O O O O Si O Si Si O O O Si O O Si O O Hf O O O O O Hf O Hf Hf O O O Hf Hf O Hf Hf O O Hf Hf O O O O O O O O O Hf O O Hf Hf O O O O O O O Hf O O O Hf Hf Hf O Hf Hf O O O Hf O O O Hf O O O Hf O Hf O Hf O Y O O O Y O O O O O Y Y O Y Y O Rb Rb", "tags": "111010101100111010101010011111110101000001110000000000011001110011110001112212122212112122222111111122121221212212112121112111222212211221112122111111111111111111", "positions_angstrom": [[3.161, 6.404, 11.45], [7.69, 8.299, 9.701], [9.684, 2.347, 12.07], [5.884, 2.443, 5.584], [0.468, 1.434, 11.532], [0.564, 1.267, 5.499], [4.949, 0.466, 12.793], [8.22, 1.629, 8.384], [8.646, 5.956, 9.482], [2.47, 5.556, 10.28], [4.979, 0.571, 7.349], [3.121, 4.092, 7.767], [7.303, 6.612, 11.702], [0.515, 8.756, 10.112], [1.526, 8.049, 12.571], [8.508, 2.124, 5.344], [9.658, 5.5, 11.918], [9.2, 8.319, 5.961], [1.552, 8.041, 9.098], [8.0, 7.351, 5.355], [7.118, 1.499, 12.059], [5.835, 0.018, 8.602], [6.663, 7.879, 10.877], [1.862, 1.843, 8.861], [3.276, 1.653, 5.715], [4.46, 7.942, 9.039], [8.466, 1.889, 9.907], [3.43, 4.915, 9.144], [3.946, 7.997, 13.604], [2.839, 7.096, 12.914], [7.694, 4.006, 11.151], [1.412, 6.448, 9.446], [7.012, 6.582, 7.632], [8.373, 5.491, 11.019], [3.934, 6.487, 6.254], [3.05, 8.543, 9.549], [9.583, 1.3, 7.581], [5.411, 6.386, 5.559], [4.66, 1.943, 6.534], [0.157, 7.94, 5.312], [6.974, 6.236, 6.031], [0.447, 10.44, 12.07], [3.076, 2.076, 9.92], [8.202, 2.498, 11.353], [1.915, 0.639, 7.769], [9.534, 1.0, 5.977], [1.792, 3.168, 7.899], [2.84, 7.321, 5.394], [8.152, 7.243, 8.592], [7.395, 0.229, 8.196], [2.162, 9.77, 5.508], [4.149, 7.168, 7.695], [7.429, 4.682, 5.712], [3.195, 5.057, 6.479], [1.643, 8.293, 5.891], [5.57, 0.626, 10.084], [5.297, 7.263, 10.249], [9.048, 9.944, 5.71], [7.467, 2.858, 7.626], [2.457, 5.786, 13.856], [4.147, 3.305, 12.054], [6.01, 0.324, 11.618], [4.41, 3.12, 7.623], [1.981, 0.748, 6.124], [2.845, 2.916, 11.31], [0.631, 1.585, 9.916], [5.515, 8.997, 8.518], [6.458, 9.244, 11.716], [7.337, 3.072, 6.018], [9.196, 7.953, 7.564], [1.437, 8.235, 7.488], [0.322, 8.822, 11.759], [7.227, 8.783, 14.494], [1.265, 5.669, 19.574], [2.844, 0.397, 23.123], [1.092, 6.795, 23.547], [9.899, 8.472, 17.778], [2.848, 9.644, 21.538], [8.07, 0.388, 19.274], [6.345, 9.651, 21.535], [9.844, 0.398, 23.121], [6.345, 7.124, 21.736], [9.874, 9.946, 19.301], [6.344, 0.401, 23.119], [2.702, 8.37, 17.911], [1.238, 0.498, 19.679], [6.344, 1.874, 21.729], [9.946, 4.94, 16.206], [8.096, 8.238, 22.019], [8.095, 4.355, 23.492], [6.344, 5.65, 23.124], [1.096, 2.983, 22.021], [4.596, 4.354, 23.495], [5.213, 0.859, 15.656], [8.064, 7.398, 17.853], [0.962, 7.216, 18.333], [4.83, 0.455, 18.779], [4.406, 5.604, 19.337], [2.77, 3.415, 17.696], [1.502, 6.015, 16.806], [1.095, 4.353, 23.492], [9.845, 7.119, 21.726], [1.049, 8.502, 19.903], [8.098, 6.798, 23.546], [8.098, 8.34, 19.818], [8.096, 2.987, 22.018], [2.845, 7.116, 21.732], [1.11, 3.114, 19.917], [4.594, 8.236, 22.022], [9.969, 4.391, 19.434], [8.095, 9.605, 23.494], [1.093, 9.603, 23.489], [8.091, 3.63, 19.807], [2.845, 1.866, 21.731], [5.896, 3.229, 17.622], [4.594, 8.597, 19.881], [4.593, 6.796, 23.551], [6.166, 4.255, 19.355], [9.846, 1.869, 21.731], [6.741, 5.913, 18.317], [4.514, 3.128, 19.942], [1.141, 1.873, 18.172], [4.594, 2.987, 22.02], [2.887, 4.383, 19.491], [9.598, 5.951, 18.199], [2.965, 9.877, 19.275], [2.844, 5.647, 23.124], [6.344, 4.402, 21.537], [4.594, 1.546, 23.547], [4.596, 9.604, 23.496], [4.376, 1.901, 17.123], [8.094, 1.548, 23.544], [9.842, 9.647, 21.536], [6.436, 8.66, 17.713], [6.42, 9.828, 19.423], [9.846, 4.396, 21.534], [1.095, 1.544, 23.55], [10.275, 0.588, 17.629], [2.796, 4.831, 15.765], [2.683, 0.728, 17.484], [9.844, 5.649, 23.118], [10.386, 3.459, 17.748], [1.096, 8.232, 22.018], [2.847, 4.395, 21.539], [8.403, 7.15, 13.791], [3.944, 3.174, 15.458], [1.746, 2.14, 12.27], [8.451, 3.822, 15.929], [5.34, 9.454, 14.44], [10.129, 6.0, 14.488], [6.405, 4.201, 14.042], [9.439, 8.38, 12.353], [0.99, 3.866, 15.206], [8.079, 6.548, 16.036], [0.621, 4.592, 13.201], [5.184, 2.582, 13.774], [1.834, 4.24, 11.021], [6.531, 4.824, 16.009], [4.7, 7.231, 18.008], [4.423, 5.919, 16.279], [1.11, -0.948, 15.452], [8.02, 1.24, 16.43]]}, "run_times": ["melt and quench of 2 cells with the learned potential PET-MAD, 64 runs (162 atoms): 2,376 to 4,956 s each on 4 vCPUs (AMD EPYC, Intel Xeon).", "r²SCAN relaxation, 126 runs (162 atoms): 130 to 880 s each on 16 vCPUs (AMD EPYC, Intel Xeon).", "HSE06 single point, 4 runs (162 atoms): 788 to 1,684 s each on 16 vCPUs (Intel Xeon)."]}